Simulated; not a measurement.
{"formula": "MgTe", "space_group": "R3m", "property": "Seebeck coefficient against doping and temperature", "of": {"carriers": "electrons"}, "method": {"name": "Boltzmann equation at a constant relaxation time, on r²SCAN's bands with spin–orbit coupling and without rVV10", "program": "The DFT code and BoltzTraP2 26.3.1", "known_error": "In our only tests with gaps over 1 eV in r²SCAN, on three oxides and TiCoSb, whose gaps reach 2.2 eV, it fell short of all 14 measured coefficients, typically by a third. Our checks add no k-points between the lines that a note describes, so a value can occasionally be off by several times what they show, above all where many bands cross near an edge, as in a supercell."}, "notes": ["Each mass is that of one parabolic band with as many electrons and the same conductivity or Seebeck coefficient.", "The values without an axis are for grains of all orientations side by side.", "While one sign of carrier conducts, the coefficient depends on how the relaxation time changes with energy, and not on its length. The second set of values has scattering in proportion to the density of states, which in doped crystals missed measurements by more, nearly always falling short, and sometimes had the wrong sign.", "Doping only moves the Fermi level in the static crystal's bands, which is crude at 10²¹ per cm³. Phonon drag and polarons are left out, and whether the crystal can be so doped or so heated isn't calculated.", "The remaining notes are on the crystal's structure and ground state.", "The gap in r²SCAN+rVV10 is typically 20 to 30% too narrow, by our tests.", "With spin–orbit coupling a gap in r²SCAN+rVV10 is usually too narrow, so it needn't be nearer the real one than the gap without."], "caution": "Some of these results are doubtful; see the notes after them.", "values": {"net_doping_per_cm3": [1e+18, 1e+19, 1e+20, 1e+21], "seebeck_coefficient_microvolt_per_K": {"300 K": [-286, -116, -79, -46], "600 K": [-408, -230, -152, -86], "900 K": [-539, -353, -221, -120]}, "seebeck_coefficient_with_scattering_by_density_of_states_microvolt_per_K": {"300 K": [-240, -78, 52, -24], "600 K": [-325, -138, 11, -24], "900 K": [-396, -204, -40, -15]}, "seebeck_coefficient_by_axis_microvolt_per_K": {"a": {"300 K": [-286, -116, -84, -50], "600 K": [-412, -236, -164, -93], "900 K": [-553, -367, -236, -128]}, "c": {"300 K": [-286, -116, -70, -32], "600 K": [-400, -220, -126, -61], "900 K": [-509, -321, -183, -88]}}, "conductivity_over_relaxation_time_1e18_per_ohm_m_s": {"300 K": [0.14, 1.3, 9.8, 58], "600 K": [0.12, 1.2, 8.8, 57], "900 K": [0.096, 0.93, 7.7, 55]}, "conductivity_over_relaxation_time_by_axis_1e18_per_ohm_m_s": {"a": {"300 K": [0.14, 1.3, 9.7, 69], "600 K": [0.12, 1.2, 9.0, 68], "900 K": [0.099, 0.96, 8.3, 66]}, "c": {"300 K": [0.15, 1.4, 9.8, 37], "600 K": [0.13, 1.2, 8.2, 36], "900 K": [0.091, 0.87, 6.6, 34]}}, "fermi_level_above_the_conduction_band_bottom_eV": {"300 K": [-0.02, 0.08, 0.27, 0.47], "600 K": [-0.1, 0.04, 0.22, 0.45], "900 K": [-0.23, -0.05, 0.16, 0.43]}, "conductivity_mass_in_electron_masses": {"300 K": [0.2, 0.21, 0.29, 0.48], "600 K": [0.23, 0.24, 0.32, 0.49], "900 K": [0.29, 0.3, 0.37, 0.51]}, "seebeck_mass_in_electron_masses": {"300 K": [0.2, 0.2, 0.59, 1.5], "600 K": [0.26, 0.29, 0.67, 1.5], "900 K": [0.47, 0.52, 0.83, 1.5]}, "highest_power_factor_over_relaxation_time_1e10_W_per_m_K2_s": {"300 K": 13, "600 K": 43, "900 K": 80}, "doping_at_that_power_factor_per_cm3": {"300 K": 6e+20, "600 K": 9e+20, "900 K": 1e+21}, "seebeck_coefficient_at_that_power_factor_microvolt_per_K": {"300 K": -58, "600 K": -91, "900 K": -120}, "with_a_coefficient_of_at_least_100_microvolt_per_K": {"highest_power_factor_over_relaxation_time_1e10_W_per_m_K2_s": {"300 K": 1.8, "600 K": 42}, "doping_at_that_power_factor_per_cm3": {"300 K": 8e+18, "600 K": 7e+20}, "seebeck_coefficient_at_that_power_factor_microvolt_per_K": {"300 K": -128, "600 K": -101}}, "gap_of_these_bands_eV": 2.94}, "structure": {"cell": {"a": 4.559, "c": 33.413}, "sites": [["Mg", "3a", 0, 0, 0], ["Mg", "3a", 0, 0, 0.222], ["Mg", "3a", 0, 0, 0.4444], ["Te", "3a", 0, 0, 0.0835], ["Te", "3a", 0, 0, 0.3056], ["Te", "3a", 0, 0, 0.528]], "relaxed_in": "r²SCAN+rVV10", "starting_structure": "a calculated one from the Alexandria database"}, "ground_state": {"method": "r²SCAN+rVV10", "program": "dft", "energy_above_hull_meV_per_atom": 0, "magnetic_order": "none"}, "notes_on_the_results": {"notes": ["The bands have a gap of 2.94 eV, against a gap of 3.19 eV without spin–orbit coupling.", "Within 0.3 eV of their bottom, the conduction bands have minima at Γ (one valley) and at the zone-boundary point k = (0.5, 0, 0.5) (3 valleys, 0.24 eV higher). Here k is in the reciprocal axes of the conventional cell. Valleys with a barrier of under 15 meV between them count as one. Where two bands cross, the interpolation can make the crossing look like a valley.", "The sums count the calculated bands' states within 1.2 eV of the band edges, with BoltzTraP2's limit on the Fermi function's argument (fd._FD_XMAX) set to 60. For the second set, our script finds the mean squared velocity at each energy in bins of 0.005 meV, on up to eight randomly shifted k-meshes.", "BoltzTraP2 interpolated the bands from 442 k-points that symmetry leaves distinct, and misses further points near the edges by about 1 meV. The crystal's lattice planes lie up to 11.1 Å apart, so each k-point near a band edge was put on a line of 16 across the zone, at right angles to those planes. As a check, the sums were repeated with lines of half as many, and with a Fourier series that is smoother from one line to the next, each time with other random shifts. That changes the given tables of Seebeck coefficients and conductivities by 3% or less, with a coefficient's size taken as at least 86 μV/K and at most 500.", "The highest power factor is sought among the dopings of 10¹⁷ to 10²¹ per cm³ that give the coefficient the carriers' own sign, and leave the Fermi level within 0.5 eV of the gap. At 900 K it is still rising at one of those limits. At 300 and 600 K its coefficient is under 100 μV/K in size, so the carriers' own conduction of heat would leave a poor thermoelectric."]}, "run_times": {"this_property": ["r²SCAN single point, 2 runs (6 atoms): 8 s (50 k-points) and 9 s (242 k-points) on 4 vCPUs (AMD EPYC).", "r²SCAN single point with band energies, 2 runs (6 atoms, 50 k-points): 7 s (bands at 19 k-points) and 11 s (bands at 56 k-points) on 4 vCPUs (AMD EPYC).", "r²SCAN+SOC single point with band energies, 2 runs (6 atoms, 50 k-points): 17 s (bands at 73 k-points) and 35 s (bands at 32 k-points) on 16 vCPUs (Intel Xeon).", "r²SCAN+SOC single point with band energies (6 atoms, 50 k-points, bands at 12 k-points): 15 s on 4 vCPUs (Intel Xeon).", "r²SCAN+SOC single point with band energies, 2 runs (6 atoms, 50 k-points): 4.2 min (bands at 181 k-points) and 4.5 min (bands at 182 k-points) on 4 vCPUs (Intel Xeon).", "BoltzTraP2, band interpolation and Boltzmann transport, 3 runs (6 atoms, 20 bands): from 35 s to 39 s (both of those: 442 irreducible k-points) on 4 vCPUs (AMD EPYC), summing to 1.8 min.", "BoltzTraP2, band interpolation and search for valleys (6 atoms, 20 bands, 85 irreducible k-points): 3 s on 4 vCPUs (AMD EPYC).", "Together these used 60 vCPU-minutes."]}}